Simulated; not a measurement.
{"formula": "La3VO5(OH)3", "space_group": "P2_1/m", "property": "lattice thermal conductivity", "of": {"temperature_K": 600}, "method": {"name": "the phonons' Boltzmann equation with three-phonon, four-phonon and isotope scattering but none by spins, and wave-like tunnelling between branches, on forces from r²SCAN+U", "program": "The DFT code, phono3py 4.13 and FourPhonon 1.3, with our own scripts for the force constants", "known_error": "In our tests near 300 K, some in PBEsol, crystals that were too anharmonic for this method or had imaginary modes came out at 0.3 to 4 times the measured value."}, "notes": ["The crystal is taken as perfectly ordered, and any mixing of its elements on one kind of site, as in a solid solution, would usually lower the conductivity, and greatly if their masses differ widely.", "The forces are those of the ferromagnetic state that was calculated, at 0 K. Heat that the spins carry is left out, and so is their scattering of phonons. That scattering would lower the lattice's part, above all where the spins are disordered. In our test at 300 K, MnF₂, MnO and MnTe, and NiO and Fe₂O₃ with a U, came out at 0.7 to 1.4 times their measured conductivities, but Cr₂O₃ at 3.4 times.", "An element's sites are numbered in the order in which the structure lists them.", "Wavevectors q are in the reciprocal axes of the conventional cell.", "The remaining notes are on the crystal's structure and ground state.", "r²SCAN+U can choose the wrong magnetic order, or give one to a crystal that really has none.", "A U can give moments to a compound with one d electron that really has none, as it does the metal SrVO₃, and VO₂, whose ions really pair."], "caution": "Some of these results are doubtful; see the notes after them.", "values": {"conductivity_W_per_m_K": null}, "structure": {"cell": {"a": 5.689, "b": 10.685, "c": 6.405, "beta": 104.53}, "sites": [["La", "2e", 0.2235, 0.25, 0.1993], ["La", "4f", 0.3114, 0.0435, 0.6984], ["V", "2e", 0.8092, 0.25, 0.5284], ["O", "2e", 0.4624, 0.25, 0.9118], ["O", "2e", 0.9457, 0.25, 0.7975], ["O", "4f", 0.0112, 0.628, 0.5962], ["O", "4f", 0.2651, 0.021, 0.0692], ["O", "4f", 0.4565, 0.6325, 0.5397], ["H", "2e", 0.6329, 0.25, 0.9133], ["H", "4f", 0.155, 0.5412, 0.0989]], "relaxed_in": "r²SCAN+U (U = 1 eV on V)", "starting_structure": "a calculated one from the Materials Project"}, "ground_state": {"method": "r²SCAN+U", "program": "dft", "energy_above_hull_meV_per_atom": 0, "magnetic_order": "ferromagnetic", "kind_of_order_is_decided_in_this_method": false}, "notes_on_the_results": {"notes": ["The conductivity isn't settled, since the calculation gives its phonons a mean width of 88.3% of their frequencies, counting none as over 100%, which is too wide for the method, whose limit is 8%. That width may be the method's error, since the crystal has stiff bonds, with phonons up to 3769 cm⁻¹, and where such bonds swing, as in a molecular ion, this method can overstate four-phonon scattering. Without four-phonon scattering, whose calculated rates are unsure once they are so high, the mean width would be 7.6%. The fitted force constants give no imaginary phonon.", "The solution itself came to 0.71 W/(m K), as a mean over directions. That and the figures below may be far off, and count as no values. In our tests, crystals that were too anharmonic mostly came out at 0.4 to 0.9 times their measured conductivities, but CuI at 4 times. The force constants were fitted to the forces in 70 randomly displaced supercells, with Born charges found by perturbation theory with PBEsol+U, on the crystal as relaxed in that, with a U of 2.4 eV on V.", "By direction, the solution came to 0.98 W/(m K) along a, 0.72 along b and 0.51 along c, and its principal values are 0.43, 0.72 and 0.99. The lowest lies 8° from the normal to a and b.", "The heat capacity is 2.87 MJ/(m³ K). In displacements as large as classical thermal motion's, the cubic forces are 25% of the harmonic ones. The strongest bonds set that figure, which says little of a loosely held atom. Over all the modes, most of which carry little heat, the phonons' widths are on average 88.3% of their frequencies, and would be 7.6% without four-phonon scattering. Four-phonon collisions make 84% of the scattering of those that carry the heat.", "Half of the heat is carried by phonons below 41 cm⁻¹, and nine tenths below 303, in a spectrum that reaches 3769 and whose widest gap runs from 861 to 3683. Half is carried by free paths of over 1.3 nm, in modes that hold 0.17% of the heat capacity. Half is carried by phonons that are faster than 2.7 km/s, and half by those that live longer than 0.45 ps. These medians follow whichever modes still carry the heat, so more scattering can raise them. Those figures are of the mean over directions. In the worst one, half of the heat is carried by modes that hold 0.07% of the heat capacity, and the carriers' velocities have a median component that way of 2.4 km/s, and their lifetimes a median of 1.0 ps. In the best, those are 0.10%, 2.1 km/s and 0.29 ps.", "By frequency, in steps of 50 cm⁻¹ from zero, the shares of the heat are 61, 15, 6, 2, 2, 3, 2, 1, 0 and 2%, with 5% above 500. By branch, counted from the lowest at each wavevector, the first 6 carry 14, 49, 6, 2, 4 and 1%, and the other 84 together 25%.", "These are the 8 modes with the largest shares of the heat on this mesh of 147 wavevectors, each with its number of equivalent wavevectors, its frequency, speed and lifetime, and their joint share: branch 2 at q = (0, 0, 1/7), ×2, 22 cm⁻¹, 2.8 km/s, 4.7 ps, 13.5%; branch 2 at q = (1/7, 0, 0), ×2, 24 cm⁻¹, 2.7 km/s, 3.6 ps, 11.7%; branch 2 at q = (0, 1/3, 0), ×2, 30 cm⁻¹, 2.8 km/s, 1.9 ps, 9.4%; branch 1 at q = (1/7, 0, 0), ×2, 20 cm⁻¹, 2.4 km/s, 2.0 ps, 5.0%; branch 3 at q = (1/7, 0, 0), ×2, 46 cm⁻¹, 5.0 km/s, 0.28 ps, 3.1%; branch 1 at q = (0, 0, 1/7), ×2, 21 cm⁻¹, 2.7 km/s, 1.1 ps, 2.9%; branch 2 at q = (1/7, 1/3, 0), ×4, 45 cm⁻¹, 3.1 km/s, 0.29 ps, 2.5%; branch 5 at q = (0, 1/3, 1/7), ×4, 68 cm⁻¹, 4.5 km/s, 0.12 ps, 2.0%. The modes nearest Γ also stand for the longer waves that the mesh misses, so their shares, and those of the lowest frequencies, depend on the mesh. The four-phonon rates are sampled at random, so the lifetime and share of a mode that is scattered mostly that way can be far off.", "It would be 127% higher without four-phonon scattering, the same with one isotope of each element, and the same by relaxation times, which treat every collision as resisting the flow. Tunnelling between modes gives 92% of it, or 0.66 W/(m K), which is left out of the shares of the heat above. In grains of 100 nm, whose walls scatter every phonon, it is 0.71 W/(m K), or 100% as much. That includes 0.66 W/(m K) of tunnelling, which was calculated again with the walls' scattering added to the modes' widths. Of the heat in those grains, tunnelling aside, half is carried below 42 cm⁻¹ and nine tenths below 314, and the lowest three branches carry 67%. With tunnelling, the conductivity within such a grain is 0.98 W/(m K) along a, 0.72 along b and 0.51 along c. Tunnelling isn't calculated again for the mean values without four-phonon scattering and with one isotope of each element, but is held at 0.66 W/(m K).", "By the fitted force constants, the lowest optical mode at Γ is 47 cm⁻¹, with 72% of its kinetic energy on La (70% on La2) and 24% on O (13% on O2); and the lowest mode of the waves that double the cell, at q = (0, 1/2, 0), is 35 cm⁻¹, moving the atoms mostly along a, with 69% of its kinetic energy on La (51% on La2 and 19% on La1) and 22% on O. Under 40 cm⁻¹ the fit can be off by tens of cm⁻¹, and can hide a weak instability. A mode can be low because its atoms are heavy, so these shares needn't show which atom is held most loosely.", "At 600 K its phonons are strongly damped. Heat then also shifts their frequencies, which is left out, and can change the value by a third or more. The widths and the four-phonon share may be too high, and the conductivity too low, since the crystal has stiff bonds, with phonons up to 3769 cm⁻¹, and where such bonds swing, as in a molecular ion, this method can overstate four-phonon scattering. Hydrogen's zero-point motion is large, and its effect on the force constants is left out. In our test, r²SCAN gave LiH 1.5 times its measured conductivity, and NaH 3 times a pressed pellet's.", "A separate calculation of its harmonic spectrum, by frozen waves, found no imaginary mode at its own wavevectors.", "The remaining notes are on the crystal's structure and ground state.", "The magnetic order is undecided, since the lowest states are too close to rank with confidence.", "The gap depends on the order: in r²SCAN+U and on the same k-points, another state, with opposed spins and no net moment, has a gap that is 0.05 eV wider."]}, "run_times": {"this_property": ["Drawing of randomly displaced supercells: 4 s on 4 vCPUs (Intel Xeon).", "r²SCAN+U single point, 74 runs (spin-polarised): from 33 s (90 atoms, 2×2×2 k-mesh) to 6.9 min (150 atoms, 12 k-points) on 16 vCPUs, summing to 3.0 h.", "PBEsol+U single point, 2 runs (30 atoms, 36 k-points, spin-polarised): 33 to 37 s each on 4 vCPUs (Intel Xeon).", "PBEsol+U single point (30 atoms, 120 k-points, spin-polarised): 27 s on 16 vCPUs (AMD EPYC).", "PBEsol+U search for the lowest filling of the orbitals (30 atoms, 8 k-points, spin-polarised, light settings): 30 s on 4 vCPUs (AMD EPYC).", "PBEsol+U relaxation (30 atoms, 36 k-points, spin-polarised, 7 steps): 44 s on 16 vCPUs (Intel Xeon).", "PBEsol+U single point with band energies, 3 runs (30 atoms, 120 k-points, spin-polarised): from 24 s (bands at 11 k-points) to 50 s (bands at 77 k-points) on 16 vCPUs, summing to 1.8 min.", "PBEsol+U DFPT permittivity and Born charges with their ground state (30 atoms, 48 k-points, further k-points of its own for the field's response, spin-polarised): 2.1 min on 16 vCPUs (Intel Xeon).", "phono3py and FourPhonon, phonon Boltzmann transport with three-phonon scattering and randomly sampled four-phonon processes, after a fit of force constants to given forces (30 atoms, 147 three-phonon q-points): 9.6 min on 16 vCPUs (AMD EPYC).", "Together these used 51 vCPU-hours."]}}